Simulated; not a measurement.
{"formula": "VPd6Cu", "space_group": "P4/mmm", "property": "magnetic moments under pressure", "method": {"name": "r²SCAN, from cells of slightly less and more volume with the shape and atoms relaxed, at 0 K", "program": "dft", "known_error": "In our tests of r²SCAN on three strongly magnetic metals, the net moment's fall with pressure was within 12% of the measured one in two of them, but three times too small in YFe₂, and in 29 crystals whose d ln m/d ln V was 1 or more, another meta-GGA found no magnetic order in half, and typically differed by a factor of two in the rest."}, "notes": ["The remaining notes are on the crystal's structure and ground state.", "r²SCAN can give a metal moments that are too large, or that the real one lacks, and can choose the wrong order."], "structure": {"cell": {"a": 3.846, "c": 7.735}, "sites": [["V", "1a", 0, 0, 0], ["Pd", "1c", 0.5, 0.5, 0], ["Pd", "1d", 0.5, 0.5, 0.5], ["Pd", "4i", 0, 0.5, 0.2473], ["Cu", "1b", 0, 0, 0.5]], "relaxed_in": "r²SCAN", "starting_structure": "a calculated one from the Alexandria database"}, "values": {"log_moment_slope_with_log_volume": 2.64, "hydrostatic_bulk_modulus_GPa": 182}, "ground_state": {"method": "r²SCAN", "program": "dft", "energy_above_hull_meV_per_atom": 8, "magnetic_order": "antiferromagnetic"}, "notes_on_the_results": {"notes": ["With 2% less and more volume (steps of 0.02 in ln V), and the shape and atoms relaxed, in the same magnetic order, the pressure changes by +3.83 and −3.44 GPa, which is a bulk modulus of 182 GPa. Each 1% of volume changes a by 0.32% and c by 0.36%.", "The integral of the spin density's size, which is 0.25 μB per atom, changes by −5.38% when squeezed and by +5.18% when stretched, so d ln m/d ln V is 2.64."]}, "run_times": {"this_property": ["r²SCAN relaxation in a fixed cell, 7 runs (16 atoms, 392 k-points, spin-polarised): from 23 s (2 steps) to 51 s (1 step) on 16 vCPUs, summing to 4.8 min."]}}